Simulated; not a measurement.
{"formula": "YBiCr2O8", "space_group": "F222", "property": "band gap and magnetic moments under pressure", "method": {"name": "r²SCAN+U (U = 1 eV on Cr), from cells of slightly less and more volume with the shape and atoms relaxed, at 0 K", "program": "dft", "known_error": "In our tests of r²SCAN on nine mostly stiff crystals without moments, the gap's dE/d ln V was on average 1.0 eV from the measured one and its dE/dP 7 meV per GPa, though a soft crystal's error per GPa can be many times that, and those tests say nothing of a magnet's slopes."}, "notes": ["The slopes leave out spin–orbit coupling, which can change them.", "The remaining notes are on the crystal's structure and ground state.", "r²SCAN+U can choose the wrong magnetic order, or give one to a crystal that really has none.", "With a U, an order of the d orbitals can distort a crystal far more than it really does."], "caution": "Some of these results are doubtful; see the notes after them.", "structure": {"cell": {"a": 6.331, "b": 10.078, "c": 10.277}, "sites": [["Y", "4a", 0, 0, 0], ["Bi", "4c", 0.25, 0.25, 0.25], ["Cr", "4b", 0, 0, 0.5], ["Cr", "4d", 0.25, 0.25, 0.75], ["O", "16k", 0.081, 0.1597, 0.8431], ["O", "16k", 0.1753, 0.093, 0.4147]], "relaxed_in": "r²SCAN+U (U = 1 eV on Cr)", "starting_structure": "a calculated one, made by putting other elements into a structure from the Materials Project or the Crystallography Open Database and relaxing it with the learned potential PET-OMat"}, "values": {"gap_slope_with_pressure_meV_per_GPa": -2.6, "gap_slope_with_log_volume_eV": 0.32, "least_direct_gap_slope_with_log_volume_eV": 0.61, "log_moment_slope_with_log_volume": 0.31, "hydrostatic_bulk_modulus_GPa": 123}, "ground_state": {"method": "r²SCAN+U", "program": "dft", "energy_above_hull_meV_per_atom": 48, "band_gap_eV": 0.17, "band_gap_with_spin_orbit_eV": 0.14, "magnetic_order": "ferromagnetic"}, "notes_on_the_results": {"notes": ["With 1% less and more volume (steps of 0.01 in ln V), and the shape and atoms relaxed, in the same magnetic order, the pressure changes by +1.27 and −1.20 GPa, which is a bulk modulus of 123 GPa. Each 1% of volume changes a by 0.16%, b by 0.52% and c by 0.32%.", "The r²SCAN+U gap changes by −3 meV when squeezed and by +4 meV when stretched, so dE/d ln V is 0.32 eV and dE/dP is −2.6 meV per GPa.", "The least direct gap changes by −6 meV when squeezed and by +7 meV when stretched, so its dE/d ln V is 0.61 eV and its dE/dP is −5.0 meV per GPa.", "The integral of the spin density's size, which is 0.22 μB per atom, changes by −0.31% when squeezed and by +0.31% when stretched, so d ln m/d ln V is 0.31. The net moment doesn't change.", "A slope of under 1 eV in the volume is within the method's error, so even its sign is unsure.", "The remaining notes are on the crystal's structure and ground state.", "The crystal's relaxation began in space group I-4m2 with 12 atoms in the primitive cell, and didn't keep that symmetry.", "In our tests on oxides of tetravalent or pentavalent Cr, so narrow a gap in r²SCAN with a U was typically a quarter of HSE06's. So it may be several times too narrow, though the only one that we could set against measurement was too wide."]}, "run_times": {"this_property": ["r²SCAN+U relaxation in a fixed cell, 6 runs (12 atoms, 240 k-points, spin-polarised): from 19 s (1 step) to 38 s (4 steps) on 16 vCPUs (AMD EPYC), summing to 2.8 min.", "r²SCAN+U single point with band energies, 3 runs (12 atoms, 240 k-points, bands at 153 k-points, spin-polarised): 25 to 28 s each on 16 vCPUs (AMD EPYC), summing to 80 s.", "Together these used 66 vCPU-minutes."]}}